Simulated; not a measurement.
{"formula": "Ir5CuZn6", "space_group": "Cmmm", "property": "plasma frequency and Fermi velocity", "method": {"name": "r²SCAN", "program": "The DFT code and BoltzTraP2 26.3.1", "known_error": "In our tests on 28 metals, its plasma frequencies missed the measured ones by 13% in the median and were mostly too high, most of all in the magnets Fe and FeSn, at 1.7 and 2.6 times the measured."}, "notes": ["BoltzTraP2 interpolated the bands from 1495 irreducible k-points. The sums over the Fermi surface are at 300 K, without spin–orbit coupling. The plasma frequency is Drude's, unscreened. All electrons are taken to have one mean free path λ, which isn't calculated. Correlations that make electrons heavier are left out."], "structure": {"cell": {"a": 4.206, "b": 12.619, "c": 6.052}, "sites": [["Ir", "2a", 0, 0, 0], ["Ir", "4i", 0, 0.3358, 0], ["Ir", "4j", 0, 0.3352, 0.5], ["Cu", "2d", 0, 0, 0.5], ["Zn", "4l", 0, 0.5, 0.2534], ["Zn", "8n", 0, 0.1665, 0.2499]], "relaxed_in": "r²SCAN", "starting_structure": "a calculated one from the Alexandria database"}, "values": {"plasma_frequency_eV": 5.07, "rms_fermi_velocity_1e5_m_per_s": 5.15, "resistivity_times_mean_free_path_1e-16_ohm_m2": 11.5, "lowest_plasma_frequency_eV": 4.22, "highest_plasma_frequency_eV": 5.95, "resistivity_times_mean_free_path_along_best_axis_1e-16_ohm_m2": 9.17, "resistivity_times_mean_free_path_along_worst_axis_1e-16_ohm_m2": 15.7}, "ground_state": {"method": "r²SCAN", "program": "dft", "energy_above_hull_meV_per_atom": 40, "magnetic_order": "none"}, "notes_on_the_results": {"notes": ["The plasma frequency is 5.95 eV along a, 4.88 along b and 4.22 along c, with a root mean square of 5.07. On their own k-mesh, these sums have 0.50 states per eV and atom at the Fermi level.", "The resistivity times λ is 9.17 × 10⁻¹⁶ Ω m² along a, 11.4 along b and 15.7 along c, with a harmonic mean of 11.5."]}, "run_times": {"this_property": ["r²SCAN single point with band energies, 8 runs (12 atoms, 320 k-points): from 8 s (bands at 99 k-points) to 40 s (bands at 320 k-points) on 16 vCPUs, summing to 2.8 min.", "BoltzTraP2, band interpolation and Boltzmann transport, 4 runs (12 atoms): from 7 s (8 bands, 99 irreducible k-points) to 18 s (8 bands, 1,495 irreducible k-points) on 4 vCPUs (AMD EPYC), summing to 42 s.", "Together these used 47 vCPU-minutes."]}}